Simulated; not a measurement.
{"formula": "KCaBeF5", "space_group": "C2/c", "property": "electric field gradients and quadrupole couplings", "method": {"name": "r²SCAN", "program": "dft", "known_error": "In our tests on 74 crystals, 83 quadrupole couplings of various elements lay typically 10% from the measured ones, and within 25% four times in five, though small ones can be far off."}, "notes": ["The gradients are for atoms at rest. Vzz is the tensor's principal value of largest size. A coupling is the size of eQVzz/h, for the isotope's tabulated quadrupole moment Q (Stone, IAEA, INDC(NDS)-0833, 2021). A site's number counts its element's sites in the structure's order.", "The remaining notes are on the crystal's structure and ground state.", "The gap of a halide in r²SCAN is typically 25 to 35% too narrow, by our tests."], "structure": {"cell": {"a": 7.037, "b": 9.499, "c": 7.9, "beta": 113.31}, "sites": [["K", "4e", 0, 0.3452, 0.25], ["Ca", "4a", 0, 0, 0], ["Be", "4e", 0, 0.6883, 0.25], ["F", "4e", 0, 0.087, 0.25], ["F", "8f", 0.0957, 0.2154, 0.6425], ["F", "8f", 0.1672, 0.4102, 0.8903]], "relaxed_in": "r²SCAN", "starting_structure": "a calculated one from the Alexandria database"}, "values": {"sites": {"K": {"Vzz_1e21_V_per_m2": -3.9, "asymmetry": 0.8, "Vzz_axis": "along b (towards a neighbouring F)", "isotope": "39K", "quadrupole_coupling_size_MHz": 5.69, "highest_NQR_line_MHz": 3.13}, "Ca": {"Vzz_1e21_V_per_m2": -5.24, "asymmetry": 0.54, "isotope": "43Ca", "quadrupole_coupling_size_MHz": 5.17, "highest_NQR_line_MHz": 1.07}, "Be": {"Vzz_1e21_V_per_m2": 0.033, "asymmetry": 0.59, "isotope": "9Be", "quadrupole_coupling_size_MHz": 0.043, "highest_NQR_line_MHz": 0.023}, "F1": {"Vzz_1e21_V_per_m2": 0.99, "asymmetry": 0.47}, "F2": {"Vzz_1e21_V_per_m2": 6.23, "asymmetry": 0.05}, "F3": {"Vzz_1e21_V_per_m2": 6.53, "asymmetry": 0.03}}}, "ground_state": {"method": "r²SCAN", "program": "dft", "energy_above_hull_meV_per_atom": 64, "magnetic_order": "none"}, "run_times": {"this_property": ["r²SCAN single point with electric field gradients (16 atoms, 160 k-points): 6 s on 16 vCPUs (Intel Xeon)."]}}